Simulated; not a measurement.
{"material": "amorphous SiO₂/largely crystalline HfO₂ with an oxide layer of 50% Ba and 50% Th", "family": "dipole layers between amorphous silica and largely crystalline hafnia", "design": {"dopant": "Ba", "codopant": "Th", "share": 50}, "added_cations_1e14_per_cm2": {"Ba": 3.63, "Th": 3.63}, "method": "Learned potentials made this structure. NEP89 quenched the two films, and PET-MAD relaxed them, and then, with every mass set to 25 u, melted the middle of the stack at 5000 K, held it at 3200 K for 4.5 ps, cooled it to 1400 K in 9 ps and then to 100 K, and relaxed it. r²SCAN in our DFT code at 500 eV (PAW, Γ point, dipole correction) then relaxed it for up to 12 steps, towards 0.12 eV/Å. Atoms tagged 0 stayed where the potentials put them, and those tagged 2 moved as one body. The undoped stacks' and crystalline oxides' values were calculated beforehand in our DFT code, with the same PAW files. A threshold shift is the vacuum step of a blank, which is the same stack with a layer of HfO₂, less this stack's.", "check_against_measurements": {"summary": "This method missed its check against measured shifts twice. At first, against the stack with no layer, only three of La, Al, Y, Mg and Sc had the right sign, where four were asked. The blank was brought in after that, and Ti, Ta, Sr and three lanthanides were tried, the last with Y standing in for them in the melt. Differences between layers were then 0.32 V off (root mean square), where 0.25 was allowed and predicting no change gives 0.44. Against the blank, ten of the 11 shifts were too negative, and two of the three measured as positive weren't reproduced. The most negative shift was about twice the largest reported for it, and for the four new elements with negative measured shifts, differences were no better than predicting none. So the check supports a large change's direction, and not its size. Most measured doses are unknown, and two values are inferred from abstracts. The other elements, and the gap, thickness and energy, are unchecked.", "properties": {"threshold shift": {"bar": "missed, with differences between layers 0.32 V off, where 0.25 was allowed and predicting no change gives 0.44, and two of three measured positive shifts not reproduced", "least_change_taken_as_resolved": "0.75 V"}}}, "limits": "There is no silicon channel, gate metal or fixed charge, and the layer was put at the interface by hand. The potentials have no explicit long-range electrostatics. PET-MAD's energies favour large dipoles more than r²SCAN's do, so it probably exaggerates differences between layers. The slab's free faces can set its gap. The melt's height is fixed by an assumed volume for each oxide, which the added thickness mostly repeats.", "zero_of_the_shifts": "The blank only adds HfO₂ to HfO₂, which should shift nothing, yet its vacuum step lies 0.26 ± 0.05 V from that of the stack with no layer, for an unknown cause. So the zero of these shifts is unsure by about that much, and those from the blank were mostly more negative than the measured ones.", "cells": 128, "threshold_shift_V": {"mean": -1.018, "standard_error": 0.074}, "added_thickness_angstrom": {"mean": 3.145, "standard_error": 0.025}, "slab_gap_r2SCAN_plus_HSE06_opening_eV": {"mean": 4.877, "standard_error": 0.047}, "energy_per_cation_from_crystalline_oxide_eV": {"mean": -0.488, "standard_error": 0.028}, "single_cells_shifts_V": [-0.87, -0.15, -0.38, -1.21, -2.43, -0.53, -1.0, -1.77, -1.27, 0.08, -1.81, -1.0, -1.09, -1.8, -1.87, -0.88, -0.78, -1.99, 0.59, -0.72, -0.82, 0.13, -1.18, -0.37, 0.21, -0.55, -2.12, -1.74, -0.92, -2.16, -0.4, -2.17, -1.12, -0.7, -0.03, -1.2, -0.29, -0.21, 0.3, -1.12, -1.7, -0.62, -1.42, -1.2, -0.84, -0.35, -0.02, 0.62, 0.07, -1.12, -1.2, -1.79, -1.59, -1.12, 0.28, -1.38, -1.42, 0.5, -1.13, -2.52, -1.33, -1.05, -0.55, -0.37, -3.09, -0.83, -0.29, -0.58, -2.25, -0.73, -1.56, -0.72, 0.45, -1.42, -1.66, -2.97, -1.48, -1.94, -2.9, -1.62, -0.55, -0.66, -3.41, 0.41, -0.38, -1.53, -1.1, -0.82, -1.92, -1.43, -1.94, -1.85, -0.93, -0.41, -0.38, -2.13, -1.48, -0.92, 0.61, -2.56, -1.76, -0.73, 0.48, -1.61, -0.93, -0.33, -0.3, -0.45, -0.98, -2.57, -0.32, -1.2, -1.26, -1.19, 0.0, -0.58, -0.69, -0.66, -0.59, -1.48, -0.97, -0.48, 0.36, -1.39, -1.39, -2.13, -0.72, -0.89], "report": "Means over 128 cells, each ± its standard error. Learned potentials melted, quenched and relaxed them, and r²SCAN relaxed their middles further.\nThreshold shift from the blank: −1.02 ± 0.07 V. Single cells scatter by 0.83 V, with quartiles of −1.54, −0.98 and −0.44 V.\nThat is a dipole of −0.37 ± 0.03 D for each added cation, counted positive where the hafnia's side is positive.\nFrom the stack with no layer, the shift would be −0.75 ± 0.08 V. The check against measurements didn't settle which zero is better.\nFormal ionic charges on the same atoms, with no electronic screening, would give −1.69 ± 0.31 V from the blank.\nIn 4 of the cells, HSE06 at fixed atoms moves the shift by −0.01 ± 0.01 V. That isn't included.\nNo measured shift was compared for Ba.\nNo measured shift was compared for Th.\nBa: effective coordination number 5.7, with Ba–O bonds of 2.72 Å. Of its oxygens, 58% also bind Si and 46% Hf. Its depths have a standard deviation of 2.2 Å.\nTh: effective coordination number 5.7, with Th–O bonds of 2.34 Å. Of its oxygens, 41% also bind Si and 58% Hf. Its depths have a standard deviation of 2.1 Å.\nAgainst the stack with no layer, Si–O–Si bridges change by −2.6 ± 0.2 a cell, and oxygens on just one Si by +5.3 ± 0.4. Against the blank, whose HfO₂ itself opens about two bridges, they change by −0.5 ± 0.2 and +1.2 ± 0.4.\nThickness added to the stack with no layer: +3.14 ± 0.02 Å. The melt was held 3.21 Å taller, by an assumed 44.2 Å³ for each added cation with its oxygen, so this thickness mostly repeats an input.\nGap of the whole slab: 4.88 ± 0.05 eV, against 5.09 in the blank. It is r²SCAN's mean of 3.86 eV, plus the 1.02 eV that HSE06 adds in 4 of the cells.\nIn r²SCAN the highest filled state lies 93% on O, with 28% in the two unmelted outer layers. In r²SCAN the lowest empty state lies 52% on O, 26% on Hf, 10% on Si, 8% on Th, with 49% in the two unmelted outer layers. A state's shares are as our DFT code divides it among the atoms, and another division would give other shares.\nEnergy to take in a cation from BaO (space group 225, relaxed in r²SCAN in VASP) and ThO₂ (space group 225, relaxed in r²SCAN in VASP): −0.49 ± 0.03 eV. It includes what the fast quench leaves in the glass.\nr²SCAN's root mean square force on the melted atoms was 0.27 eV/Å before it relaxed them. The largest force left in a cell has a median of 0.10 eV/Å, and is at most 1.45.", "run_times": ["melt and quench of 2 cells with the learned potential PET-MAD, 64 runs (164 atoms): 2,105 to 6,146 s each on 4 vCPUs (AMD EPYC, Intel Xeon).", "r²SCAN relaxation in our DFT code, 128 runs (164 atoms): 163 to 2,644 s each on 16 vCPUs (AMD EPYC, Intel Xeon).", "HSE06 single point in our DFT code, 4 runs (164 atoms): 470 to 730 s each on 16 vCPUs (AMD EPYC, Intel Xeon)."]}